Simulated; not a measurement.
{"formula": "CsBePO4", "space_group": "Pnma", "property": "Seebeck coefficient against doping and temperature", "of": {"carriers": "electrons"}, "method": {"name": "Boltzmann equation at a constant relaxation time, on HSE06's bands with spin–orbit coupling, as our own script fitted them to its levels and r²SCAN's", "program": "The DFT code and BoltzTraP2 26.3.1", "known_error": "In our only tests with gaps over 1 eV in r²SCAN, on three oxides and TiCoSb, whose gaps reach 2.2 eV, it fell short of all 14 measured coefficients, typically by a third. Our checks add no k-points between the lines that a note describes, so a value can occasionally be off by several times what they show, above all where many bands cross near an edge, as in a supercell."}, "notes": ["Each mass is that of one parabolic band with as many electrons and the same conductivity or Seebeck coefficient.", "The values without an axis are for grains of all orientations side by side.", "While one sign of carrier conducts, the coefficient depends on how the relaxation time changes with energy, and not on its length. The second set of values has scattering in proportion to the density of states, which in doped crystals missed measurements by more, nearly always falling short, and sometimes had the wrong sign.", "The highest power factor is sought among the dopings of 10¹⁷ to 10²¹ per cm³ that give the coefficient the carriers' own sign, and leave the Fermi level within 0.5 eV of the gap.", "Doping only moves the Fermi level in the static crystal's bands, which is crude at 10²¹ per cm³. Phonon drag and polarons are left out, and whether the crystal can be so doped or so heated isn't calculated.", "The remaining notes are on the crystal's structure and ground state.", "The gap in r²SCAN is typically 20 to 30% too narrow, by our tests."], "caution": "Some of these results are doubtful; see the notes after them.", "values": {"net_doping_per_cm3": [1e+18, 1e+19, 1e+20, 1e+21], "seebeck_coefficient_microvolt_per_K": {"300 K": [-391, -206, -66, null], "600 K": [-489, -294, -119, null], "900 K": [-543, -346, -162, null]}, "seebeck_coefficient_with_scattering_by_density_of_states_microvolt_per_K": {"300 K": [-332, -155, -45, null], "600 K": [-436, -244, -82, null], "900 K": [-489, -294, -115, null]}, "seebeck_coefficient_by_axis_microvolt_per_K": {"a": {"300 K": [-389, -204, -64, null], "600 K": [-485, -290, -115, null], "900 K": [-537, -340, -156, null]}, "b": {"300 K": [-392, -207, -66, null], "600 K": [-490, -296, -121, null], "900 K": [-545, -348, -165, null]}, "c": {"300 K": [-392, -207, -67, null], "600 K": [-491, -296, -121, null], "900 K": [-545, -348, -165, null]}}, "conductivity_over_relaxation_time_1e18_per_ohm_m_s": {"300 K": [0.059, 0.57, 5.7, null], "600 K": [0.056, 0.56, 5.5, null], "900 K": [0.055, 0.54, 5.3, null]}, "conductivity_over_relaxation_time_by_axis_1e18_per_ohm_m_s": {"a": {"300 K": [0.052, 0.51, 4.8, null], "600 K": [0.049, 0.49, 4.6, null], "900 K": [0.046, 0.46, 4.4, null]}, "b": {"300 K": [0.061, 0.6, 5.9, null], "600 K": [0.059, 0.59, 5.8, null], "900 K": [0.057, 0.57, 5.6, null]}, "c": {"300 K": [0.064, 0.62, 6.2, null], "600 K": [0.061, 0.61, 6.0, null], "900 K": [0.06, 0.6, 5.8, null]}}, "fermi_level_above_the_conduction_band_bottom_eV": {"300 K": [-0.05, 0.02, 0.16, null], "600 K": [-0.16, -0.03, 0.14, null], "900 K": [-0.29, -0.11, 0.12, null]}, "conductivity_mass_in_electron_masses": {"300 K": [0.48, 0.49, 0.5, null], "600 K": [0.5, 0.5, 0.52, null], "900 K": [0.52, 0.52, 0.54, null]}, "seebeck_mass_in_electron_masses": {"300 K": [0.45, 0.47, 0.49, null], "600 K": [0.48, 0.49, 0.48, null], "900 K": [0.49, 0.49, 0.49, null]}, "highest_power_factor_over_relaxation_time_1e10_W_per_m_K2_s": {"300 K": 3.0, "600 K": 8.0, "900 K": 14}, "doping_at_that_power_factor_per_cm3": {"300 K": 4e+19, "600 K": 7e+19, "900 K": 2e+20}, "seebeck_coefficient_at_that_power_factor_microvolt_per_K": {"300 K": -114, "600 K": -143, "900 K": -132}, "gap_of_these_bands_eV": 7.12}, "structure": {"cell": {"a": 8.682, "b": 5.152, "c": 8.885}, "sites": [["Cs", "4c", 0.0069, 0.25, 0.1992], ["Be", "4c", 0.3243, 0.25, 0.911], ["P", "4c", 0.1841, 0.25, 0.583], ["O", "4c", 0.0093, 0.25, 0.5972], ["O", "4c", 0.2572, 0.25, 0.7394], ["O", "8d", 0.2394, 0.0077, 0.4973]], "relaxed_in": "r²SCAN", "starting_structure": "a measured one from the Crystallography Open Database"}, "ground_state": {"method": "r²SCAN", "program": "dft", "energy_above_hull_meV_per_atom": 0, "magnetic_order": "none"}, "notes_on_the_results": {"notes": ["The bands are r²SCAN's, corrected by a fit to HSE06's own levels at 36 k-points. Near the edges the fit misses a point that is left out of it by about 3 meV, on average.", "The bands have a gap of 7.12 eV, against a gap of 6.07 eV in r²SCAN with spin–orbit coupling.", "Within 0.3 eV of their bottom, the conduction bands have minima at Γ (one valley).", "The sums count the calculated bands' states within 1.2 eV of the band edges, with BoltzTraP2's limit on the Fermi function's argument (fd._FD_XMAX) set to 60. For the second set, our script finds the mean squared velocity at each energy in bins of 0.005 meV, on up to eight randomly shifted k-meshes.", "BoltzTraP2 interpolated the bands from 260 k-points that symmetry leaves distinct, and misses further points near the edges by about 1 meV. The crystal's lattice planes lie up to 8.9 Å apart, so each k-point near a band edge was put on a line of 12 across the zone, at right angles to those planes. As a check, the sums were repeated with lines of half as many, and with a Fourier series that is smoother from one line to the next, each time with other random shifts. That changes the given tables of Seebeck coefficients and conductivities by 4% or less, with a coefficient's size taken as at least 86 μV/K and at most 500.", "A null Seebeck coefficient at one doping is where the Fermi level would lie over 0.5 eV beyond the gap, which wasn't calculated."]}, "run_times": {"this_property": ["r²SCAN+SOC single point with band energies, 4 runs (28 atoms, 24 k-points): from 17 s (bands at 24 k-points) to 99 s (bands at 74 k-points) on 16 vCPUs, summing to 3.2 min.", "Gaussian-process model of a hybrid's correction to the bands, 3 runs: 1 to 2 s each on 4 vCPUs (AMD EPYC), summing to 5 s.", "HSE06+SOC single point with band energies, 2 runs (28 atoms, 8 k-points, light settings): 3.9 min (bands at 12 k-points) and 5.2 min (bands at 18 k-points) on 16 vCPUs (Intel Xeon).", "r²SCAN+SOC single point with band energies, 2 runs (28 atoms, 24 k-points): 1.7 min (bands at 81 k-points) and 2.2 min (bands at 82 k-points) on 16 vCPUs (Intel Xeon).", "BoltzTraP2, band interpolation and Boltzmann transport, 3 runs (28 atoms, 17 bands): from 15 s to 19 s (both of those: 260 irreducible k-points) on 4 vCPUs (AMD EPYC), summing to 51 s.", "BoltzTraP2, band interpolation and search for valleys (28 atoms, 17 bands, 103 irreducible k-points): 2 s on 4 vCPUs (AMD EPYC).", "Together these used 4.4 vCPU-hours."]}}